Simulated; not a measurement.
{"formula": "Zr3Al", "space_group": "P6_3/mmc", "property": "electric field gradients and quadrupole couplings", "method": {"name": "r²SCAN", "program": "dft", "known_error": "In our tests on 74 crystals, 83 quadrupole couplings of various elements lay typically 10% from the measured ones, and within 25% four times in five, though small ones can be far off."}, "notes": ["The gradients are for atoms at rest. Vzz is the tensor's principal value of largest size. A coupling is the size of eQVzz/h, for the isotope's tabulated quadrupole moment Q (Stone, IAEA, INDC(NDS)-0833, 2021)."], "caution": "Some of these results are doubtful; see the notes after them.", "values": {"sites": {"Zr": {"Vzz_1e21_V_per_m2": -0.8, "asymmetry": 0.8, "isotope": "91Zr", "quadrupole_coupling_size_MHz": 3.41, "highest_NQR_line_MHz": 0.932}, "Al": {"Vzz_1e21_V_per_m2": -0.11, "asymmetry": 0.0, "Vzz_axis": "along c", "isotope": "27Al", "quadrupole_coupling_size_MHz": 0.396, "highest_NQR_line_MHz": 0.119}}}, "structure": {"cell": {"a": 6.204, "c": 5.061}, "sites": [["Zr", "6h", 0.8279, 0.6558, 0.25], ["Al", "2c", "1/3", "2/3", 0.25]], "relaxed_in": "r²SCAN", "starting_structure": "a calculated one from the Open Quantum Materials Database"}, "ground_state": {"method": "r²SCAN", "program": "dft", "energy_above_hull_meV_per_atom": 9, "magnetic_order": "none"}, "notes_on_the_results": {"notes": ["At Al, a coarser mesh of k-points changes the gradient by 10%.", "By Löwdin's projections, Al's p orbital along the axis of Vzz holds 0.85 electrons, and the two across it 0.85 each on average. These counts move charge from anions to cations, so they compare only between sites with like neighbours, and to about 0.03 electron. In our tests an imbalance of under 0.2 electron followed the gradient poorly.", "At Zr, a coarser mesh of k-points may change the gradient by up to a quarter, or by 0.04 × 10²¹ V/m² where it is small.", "The remaining notes are on the crystal's structure and ground state.", "The crystal lies 9 meV per atom above another structure of this formula, one from the Materials Project in space group Pm-3m."]}, "run_times": {"this_property": ["r²SCAN single point with electric field gradients (8 atoms, 2,704 k-points): 7 s on 16 vCPUs (AMD EPYC).", "r²SCAN single point with electric field gradients (8 atoms, 1,300 k-points): 10 s on 4 vCPUs (AMD EPYC).", "r²SCAN single point (8 atoms, 640 k-points): 11 s on 4 vCPUs (AMD EPYC).", "Together these used 3.3 vCPU-minutes."]}}